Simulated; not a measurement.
{"formula": "Sr3SnN", "space_group": "Cmmm", "property": "Bader charges", "method": {"name": "r²SCAN+rVV10, with Bader's analysis of the density", "program": "our DFT code", "known_error": "In our tests on over 100 crystals, our DFT code's and VASP's mean charges of an element differed by 0.01 e in the median, and by about 0.3 e at most, in perchlorates, where our DFT code's match a calculation with all the electrons."}, "notes": ["A Bader charge is not an oxidation state: in a salt it's usually smaller, and in an alloy it also counts how the atoms share the space.", "Our own script averages the atoms' charges, and gives any maximum of the density on a bond between two like atoms of a non-metal or metalloid to those atoms.", "Electrons between the atoms, as in an electride, count as an atom's unless the density has a maximum there.", "The values leave out spin–orbit coupling."], "caution": "The crystal's structure or ground state is in some doubt; see the notes after the results.", "structure": {"cell": {"a": 7.376, "b": 14.279, "c": 5.304}, "sites": [["Sr", "4e", 0.25, 0.25, 0], ["Sr", "4g", 0.2451, 0, 0], ["Sr", "4j", 0, 0.1463, 0.5], ["Sn", "4j", 0, 0.3874, 0.5], ["N", "4i", 0, 0.1257, 0]], "relaxed_in": "r²SCAN+rVV10", "starting_structure": "a calculated one from the Alexandria database"}, "values": {"mean_charges_e": {"Sr": 1.31, "Sn": -1.91, "N": -2.02}, "mean_basin_volumes_Å3": {"Sr": 21.3, "Sn": 54.4, "N": 21.5}}, "ground_state": {"method": "r²SCAN+rVV10", "program": "our DFT code", "energy_above_hull_meV_per_atom": 14, "magnetic_order": "none"}, "notes_on_the_results": {"notes": ["The remaining notes are on the crystal's structure and ground state.", "The ground state's bands, in r²SCAN+rVV10, touch or overlap only slightly, and that functional can close a real gap."]}, "run_times": {"this_property": ["Our DFT code, r²SCAN+rVV10 single point with Bader charges (10 atoms, 320 k-points): 38 s on 16 vCPUs (Intel Xeon)."]}}